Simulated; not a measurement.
{"formula": "AsPO5", "space_group": "P2_12_12_1", "property": "vacancy", "of": {"defect": "O vacancy", "site": ["O", "4a", 0.0886, 0.82, 0.0394], "charge": 0}, "method": {"name": "r²SCAN supercell, relaxed in a fixed cell", "program": "dft", "known_error": "In 25 pure metals the vacancy's energy was 0.3 eV from the measured one on average and up to 1.1 eV off, and O's in twelve oxides 0.8 eV and up to 1.9; no alloy or metallic compound was checked, and of magnetic compounds only two oxides, whose O vacancies were 0.3 and 0.9 eV too high."}, "notes": ["It is in a supercell of 112 atoms that repeats every 11.8 Å.", "In the compound the chemical potential of O is at most its element's, and wherever it is lower, the vacancy costs less by as much.", "Only the neutral defect was calculated, though in a crystal with a gap a charged one may cost less.", "An element's sites are numbered in the order in which the structure lists them.", "The remaining notes are on the crystal's structure and ground state.", "The gap in r²SCAN is typically 20 to 30% too narrow, by our tests."], "values": {"formation_energy_with_its_atom_put_in_its_element_eV": 2.94, "the_same_with_no_atom_moved_eV": 3.37, "element_as": "O₂ molecules", "change_of_net_moment_muB": 0.0}, "structure": {"cell": {"a": 4.549, "b": 8.181, "c": 8.471}, "sites": [["As", "4a", 0.1229, 0.1501, 0.4017], ["P", "4a", 0.1121, 0.534, 0.7828], ["O", "4a", 0.0436, 0.5037, 0.9597], ["O", "4a", 0.0886, 0.82, 0.0394], ["O", "4a", 0.1571, 0.5964, 0.2465], ["O", "4a", 0.1636, 0.0206, 0.8216], ["O", "4a", 0.2136, 0.7117, 0.7521]], "relaxed_in": "r²SCAN", "starting_structure": "a measured one from the Crystallography Open Database"}, "ground_state": {"method": "r²SCAN", "program": "dft", "energy_above_hull_meV_per_atom": 0, "magnetic_order": "none"}, "notes_on_the_results": {"notes": ["Of the sites that DFT relaxed, the cheapest is O2.", "Relaxing moves the nearest atoms: 2 As by 0.14 Å inwards on average.", "The crystal's gap in r²SCAN is 3.26 eV, and the vacancy leaves 2.0 electrons in it, about 0.6 eV above the valence band, and 2.0 empty states in it, about 2.7 eV above the valence band.", "A learned potential (PET-OMat) gave DFT its first guess, and found no other low minimum by pushing the atoms around this vacancy. Further sites were relaxed only with that potential, which puts O4, O3, O1 and O5 higher, though it can misrank them.", "The remaining notes are on the crystal's structure and ground state.", "An estimate puts this formula's other structure higher. It rests on a stored DFT result in the DFT code's r²SCAN+rVV10, shifted by a fit to the scale of the DFT code's r²SCAN. Only the shift depends on a structure that a learned potential relaxed."]}, "run_times": {"this_property": ["The learned potential PET-OMat, relaxations of a supercell with a vacancy (111 atoms, 5 defect positions): 2.4 min on 16 vCPUs (AMD EPYC).", "r²SCAN relaxation in a fixed cell, 2 runs (9 k-points): 54 s (111 atoms, 7 steps) and 83 s (112 atoms, 6 steps) on 16 vCPUs.", "r²SCAN single point, 4 runs (111 atoms): from 25 s (9 k-points) to 60 s (9 k-points, spin-polarised) on 16 vCPUs (AMD EPYC), summing to 3.2 min.", "r²SCAN single point, 2 runs (28 atoms): 15 s (36 k-points) and 28 s (64 k-points) on 4 vCPUs (AMD EPYC).", "Together these used 2.1 vCPU-hours.", "Its runs, timed or not, include those on the perfect crystal, but not any shared ones behind its element's energy."]}}